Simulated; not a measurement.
{"material": "amorphous Si₆₄Zn₂₄Ti₁₂ oxide", "nominal_atomic_percent": {"O": 63.77, "Si": 23.19, "Ti": 4.35, "Zn": 8.7}, "how_its_cells_were_made": "The learned potential PET-MAD-S 1.6 cooled 6 melts of about 99 atoms (starting temperature 3700 to 4300 K) at 82 to 94 K/ps, with its pressure corrected to DFT's, to 45% of their starting temperature, and then to 300 K in a few ps. VASP, in r²SCAN+rVV10 without spin, then relaxed each glass's atoms and volume at 0 K. Springs kept the hot anions from pairing. So fast a quench leaves more disorder than a real glass has, and the composition may really crystallise or unmix.", "cells": 6, "density": {"method": "The volume that VASP's r²SCAN+rVV10 gave after the learned potential's quench.", "known_error": "It was 4% from the measured density (root mean square) in 45 oxide glasses and dense films.", "g_per_cm3": 2.85}, "thermal_conductivity": {"method": "Calculated by the harmonic theory of Allen and Feldman, in r²SCAN+rVV10 without spin, by our plane-wave PAW DFT code. That relaxed each cell's atoms again at its volume, to 0.003 eV/Å, and found its force constants by perturbation theory, at 500 eV and Γ. They were interpolated to 4×4×4 wavevectors, with the long-ranged forces of the Born charges. A mode's diffusivity sums its couplings to the others by the heat flux, and we gave that sum's delta function a Gaussian's standard deviation of 1.3 to 1.4 meV, which is four spacings of the lower half of the modes. The modes have Bose–Einstein statistics, and the structure is frozen at every temperature. Anharmonicity, the long free paths of sound waves, any electrons' heat and a film's interfaces are left out.", "known_error": "It usually reads low, and it failed its check on films. For about 55 bulk oxide glasses at room temperature, it gave a median 0.8 of the measured value, and 0.65 to 1.1 for eight in ten. About a quarter of those were measured as diffusivities, which we multiplied by our own heat capacities. For 19 oxide and nitride films the median was 0.8 too, but that range was 0.5 to 1.6, and it predicted the changes between one laboratory's films no better than assuming none. In–Zn and In–Ga–Zn oxides read 0.45 to 0.75, and no oxide of Hf or Zr could be checked. Other temperatures are nearly unchecked, and the cold values can be much lower still, as Si₃N₄'s was at 100 K.", "numerical_tests": "In tests on three to fourteen oxide cells each, other k-points, a higher cutoff or HSE06 moved the value at 300 K by under 2%. Twice the atoms moved Al₂O₃'s by 2%, and SiO₂'s by −1 ± 8%. VASP's force constants, with our own sum, agreed within 3% in two cells.", "cautions": ["Some of these results are doubtful; see the notes after them."], "at_300_k_w_per_m_k": 0.765, "its_standard_error_over_the_cells": 0.02, "by_cell_at_300_k_w_per_m_k": {"1": 0.788, "2": 0.706, "3": 0.769, "4": 0.798, "5": 0.845, "6": 0.687}, "thermal_diffusivity_at_300_k_mm2_per_s": 0.411, "by_temperature_w_per_m_k": {"100 K": 0.415, "150 K": 0.554, "200 K": 0.647, "250 K": 0.715, "300 K": 0.765, "400 K": 0.836, "500 K": 0.88, "600 K": 0.909}, "notes_on_the_results": {"cautions": ["In cell 2, some interpolated modes away from Γ are imaginary, and are left out."]}}, "minimum_thermal_conductivity": {"method": "Cahill and Pohl's formula, for comparison, with the speeds of sound from Voigt's averages of VASP's r²SCAN+rVV10 elastic constants. For those a learned potential proposed how the ions follow a strain.", "known_error": "For about 75 oxides and nitrides, the value at 300 K was a median 1.0 times the measured one, and 0.7 to 1.6 for eight in ten. Such cells' Young's moduli average about a fifth under the measured ones, so the speeds are probably a tenth low.", "longitudinal_and_transverse_speeds_km_per_s": [5.2, 2.95], "at_300_k_w_per_m_k": 0.94, "at_high_temperature_w_per_m_k": 1.1}, "thermodynamics": {"method": "Our harmonic sums over the same r²SCAN+rVV10 modes of our DFT code, at constant volume.", "known_error": "They weren't checked against measurements. They leave out anharmonicity, expansion, the glass transition and the configurational entropy.", "heat_capacity_j_per_g_k": {"100 K": 0.262, "150 K": 0.392, "200 K": 0.498, "250 K": 0.584, "300 K": 0.655, "400 K": 0.76, "500 K": 0.829, "600 K": 0.876}, "vibrational_entropy_at_300_k_j_per_k_and_mole_of_atoms": 16.6, "zero_point_energy_mev_per_atom": 92.5}, "vibrations": {"method": "Our sums over the same harmonic r²SCAN+rVV10 modes and Allen–Feldman diffusivities of our DFT code, with the cells pooled. A participation ratio is 1 where all atoms share a mode's energy equally.", "known_error": "They weren't checked against measurements. In four cells of various glasses, VASP's wavenumbers agreed within about 5 cm⁻¹ (root mean square). So small a cell describes the lowest band poorly, and overstates a localised mode's participation ratio.", "columns": ["per cent of the modes", "their mean diffusivity in mm²/s", "per cent of the conductivity at 300 K", "their mean participation ratio at Γ", "per cent of the infrared intensity at Γ, by the Born charges of every cell"], "by_wavenumber_per_cm": {"0 to 100": [8.4, 0.708, 22.3, 0.29, 0.4], "100 to 200": [14.5, 0.572, 30.0, 0.39, 1.4], "200 to 300": [12.7, 0.432, 18.5, 0.44, 2.3], "300 to 400": [12.6, 0.311, 11.8, 0.44, 4.9], "400 to 500": [11.2, 0.265, 7.8, 0.39, 9.7], "500 to 600": [6.9, 0.219, 3.4, 0.3, 5.7], "600 to 700": [5.3, 0.188, 1.8, 0.25, 4.0], "700 to 800": [5.5, 0.195, 1.5, 0.23, 6.5], "800 to 900": [4.8, 0.105, 0.6, 0.14, 10.5], "900 to 1000": [5.5, 0.161, 0.7, 0.14, 22.5], "1000 to 1100": [6.9, 0.202, 0.9, 0.17, 21.2], "1100 to 1200": [4.9, 0.253, 0.6, 0.14, 9.5], "1200 to 1300": [0.8, 0.135, 0.0, 0.05, 1.3]}}, "dielectric_response": {"method": "Perturbation theory in r²SCAN+rVV10 by our DFT code, on a shifted 2×2×2 mesh, with the ions' part from the harmonic modes at Γ. One soft mode can dominate that part in a cell, so these are medians over every cell.", "known_error": "These weren't themselves checked against measurements. In 356 oxide cells both constants were a median 2% above those of a method in VASP, whose static constant erred by about 25% against measured oxides. That one was 1.6 to 1.8 times too high for five of nine films with much La or Zr, and only 0.4 to 0.6 of the four highest measured constants, those of Nb₂O₅, SrTa₂O₆, LaLuO₃ and a bismuth borate.", "electronic_dielectric_constant": 2.63, "static_dielectric_constant": 6.57, "mean_born_charges_e": {"O": -1.76, "Si": 3.32, "Ti": 3.99, "Zn": 2.02}}, "run_times": ["r²SCAN+rVV10 relaxation, perturbation theory with a field and Allen–Feldman sums in our DFT code, 6 runs (99 to 100 atoms): 470 to 545 s each on 16 vCPUs (AMD EPYC)."]}